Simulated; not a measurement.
{"formula": "Tl3Mn2SnCl9", "space_group": "P-3m1", "property": "effective masses", "method": {"name": "r²SCAN+U+rVV10 without spin–orbit coupling or phonons, as the bare bands' conductivity masses, averaged over each edge's carriers at 300 K", "program": "The DFT code and BoltzTraP2 26.3.1", "known_error": "We have no test on magnets, whose masses depend strongly on the functional and the U."}, "notes": ["A carrier's mass is the harmonic mean over directions.", "The distance to the next band is the least at one k-point, among the states within 0.1 eV of the edge.", "Spin–orbit coupling on its heavy atoms can change the masses markedly.", "The moments are held in their order, which a real crystal may have lost at 300 K. Another order, even of nearly the same energy, can halve or double a heavy mass.", "These masses can depend strongly on the U, and with the same U two codes differed by a quarter in one of our tests. Real carriers in such a crystal may hop as small polarons, which are left out.", "The remaining notes are on the crystal's structure and ground state.", "In our tests on five chlorides and bromides, the gap in r²SCAN with a U was up to 1.5 eV too narrow.", "With spin–orbit coupling a gap in r²SCAN+U+rVV10 is usually too narrow, so it needn't be nearer the real one than the gap without.", "r²SCAN+U+rVV10 can choose the wrong magnetic order, or give one to a crystal that really has none."], "values": {"electron_mass_mₑ": 0.57, "electron_masses_by_direction_mₑ": {"in the ab plane": 0.56, "along c": 0.58}, "electron_density_of_states_mass_mₑ": 1.1, "effective_density_of_conduction_states_at_300_K_per_cm3": 3.1e+19, "conduction_bottom_at": "L", "distance_to_the_next_conduction_band_of_its_spin_eV": 0.08, "hole_mass_mₑ": 1.7, "hole_masses_by_direction_mₑ": {"in the ab plane": 1.3, "along c": 5.9}, "hole_density_of_states_mass_mₑ": 2.6, "effective_density_of_valence_states_at_300_K_per_cm3": 1e+20, "valence_top_at": "K", "distance_to_the_next_valence_band_of_its_spin_eV": 1.08}, "structure": {"cell": {"a": 7.182, "c": 9.24}, "sites": [["Tl", "1a", 0, 0, 0], ["Tl", "2d", "1/3", "2/3", 0.2843], ["Mn", "2d", "1/3", "2/3", 0.8406], ["Sn", "1b", 0, 0, 0.5], ["Cl", "3e", 0.5, 0, 0], ["Cl", "6i", 0.1695, 0.8305, 0.6915]], "relaxed_in": "r²SCAN+U+rVV10 (U = 1.7 eV on Mn)", "starting_structure": "a calculated one from the Alexandria database"}, "ground_state": {"method": "r²SCAN+U+rVV10", "program": "dft", "energy_above_hull_meV_per_atom": 52, "magnetic_order": "antiferromagnetic"}, "run_times": {"this_property": ["r²SCAN+U+rVV10 single point with band energies, 6 runs (15 atoms, 108 k-points, spin-polarised): from 23 s (bands at 24 k-points) to 2.4 min (bands at 320 k-points) on 16 vCPUs (Intel Xeon), summing to 8.1 min.", "BoltzTraP2, band interpolation and Boltzmann transport (15 atoms, 6 bands, 426 irreducible k-points): 13 s on 4 vCPUs (AMD EPYC).", "Together these used 2.2 vCPU-hours."]}}